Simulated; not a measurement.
{"formula": "La5Cu2Al", "space_group": "I4/mcm", "property": "orbital make-up of the electronic states", "method": {"name": "r²SCAN, with Löwdin's projections of the states", "program": "our DFT code", "known_error": "In our tests on 61 crystals, our DFT code and VASP agreed within 0.05 eV on a centre and 1 point on a share nine times in ten, but another choice of orbitals often changes a share by 10 to 60% of itself, and typically moves a centre by 0.1 eV, or by 0.3 for an early metal's d and 0.7 for a metal's p."}, "notes": ["Our DFT code projects the states on free atoms' orbitals, made orthogonal by Löwdin's method, and our own script averages over energy, so counts and shares are approximate.", "A shell's centre is the mean energy of the middle 80% of its filled states, over all its element's atoms, and its marks are the means around their 10% and 90% points. Its count includes its share of the bonds, so a formally empty shell has one too.", "Energies are from the Fermi level, and states are counted down to −12 eV, or −17 for La 5d and Al 3p. A shell may have gaps between its marks, so its centre is a mean and needn't be a level. Weight in a distant band can pull a mark far out, and the centre too.", "Densities of states are of both spins, and are converged to about 5%, except beside narrow peaks and in dips. Those at the Fermi level are averaged over about 0.1 eV, so beside a steep edge they take in its tail.", "The rest of the states lies in shells that aren't named, such as most elements' outer s, or in no orbital, as between the atoms. Most metals' empty p shells aren't projected on, so their neighbours' counts and shares take in part of that weight.", "The d shell of La is wide enough to take in part of the neighbours' states, so its weight in the filled states and at the Fermi level can be too high.", "The f shell of La is empty in the free atom, so its count is mixed in from other states, and its weight in the filled states and at the Fermi level depends much on the projection."], "caution": "The crystal's structure or ground state is in some doubt; see the notes after the results.", "values": {"filled_shells": {"La 5d": {"electrons_per_atom": 2.3, "centre_eV": -1.36, "lower_mark_eV": -3.8, "upper_mark_eV": -0.2}, "La 4f": {"electrons_per_atom": 0.1, "centre_eV": -1.04, "lower_mark_eV": -3.3, "upper_mark_eV": -0.1}, "Cu 3d": {"electrons_per_atom": 9.7, "centre_eV": -3.18, "lower_mark_eV": -3.4, "upper_mark_eV": -2.8}, "Al 3p": {"electrons_per_atom": 2.1, "centre_eV": -1.21, "lower_mark_eV": -2.1, "upper_mark_eV": -0.3}}, "states_at_the_fermi_level_per_eV_per_atom": 1.07, "mean_states_per_eV_per_atom_in_ranges_from_the_fermi_level": {"−1.5 to 0 eV": 0.93, "−0.3 to 0 eV": 1.07, "0 to 0.3 eV": 1.03, "0 to 1.5 eV": 1.3}, "shares_at_the_fermi_level_percent": {"La 5d": 69, "Al 3p": 8, "La 4f": 7, "Cu 3d": 3, "the rest": 13}, "states_at_the_fermi_level_per_eV_per_atom_of_its_element": {"La 5d": 1.18, "La 4f": 0.13, "Cu 3d": 0.13, "Al 3p": 0.66}}, "structure": {"cell": {"a": 8.3, "c": 13.261}, "sites": [["La", "4c", 0, 0, 0], ["La", "16l", 0.1597, 0.6597, 0.1454], ["Cu", "8h", 0.3781, 0.8781, 0], ["Al", "4a", 0, 0, 0.25]], "relaxed_in": "r²SCAN", "starting_structure": "a calculated one from the Alexandria database"}, "ground_state": {"method": "r²SCAN", "program": "our DFT code", "energy_above_hull_meV_per_atom": 41, "magnetic_order": "ferromagnetic", "kind_of_order_is_decided_in_this_method": false}, "notes_on_the_results": {"notes": ["Within 1.5 eV of the Fermi level the density of states, per eV and atom and averaged over about 0.1 eV, is highest (1.61) at +0.45 eV. Within 1.5 eV of the Fermi level it is lowest (0.71) at −0.60 eV.", "The remaining notes are on the crystal's structure and ground state.", "The magnetic order is undecided, since a rougher run with opposed spins, which are slight within the atomic spheres, ended near or below parallel spins and wasn't followed up. DFT often gives a metal weak moments that the real one lacks, so this one's may not be real."]}, "run_times": {"this_property": ["Our DFT code, r²SCAN single point with density of states (16 atoms, 6×6×6 k-mesh, 10×10×10 k-mesh for the density of states, spin-polarised): 1.9 min on 16 vCPUs (AMD EPYC)."]}}